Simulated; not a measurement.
{"formula": "FeCm4OS6", "space_group": "P6_3mc", "property": "refractive index and optical absorption", "method": {"name": "r²SCAN by independent particles, moved to HSE06's gap, without excitons, local fields, phonons or spin–orbit coupling", "program": "dft", "known_error": "We have no test on magnets, and in our tests on 54 other crystals with direct gaps over 1.2 eV, it missed the refractive index measured below the gap by 3% on average."}, "notes": ["The onsets share the error of HSE06's gap. We have no test on such magnets, and in our tests on four magnetic dioxides of actinides HSE06 missed the measured gap by 0.3 eV on average.", "Coordinates of k are in the reciprocal axes of the conventional cell.", "The remaining notes are on the crystal's structure and ground state.", "Nearly all the compounds of Cm from which the hull is built are copies of like elements' compounds, so a missing competing phase is likelier than usual.", "r²SCAN can choose the wrong magnetic order, or give one to a crystal that really has none."], "caution": "Some of these results are doubtful; see the notes after them.", "structure": {"cell": {"a": 9.222, "c": 6.637}, "sites": [["Fe", "2a", 0, 0, 0], ["Cm", "2b", "1/3", "2/3", 0.2019], ["Cm", "6c", 0.1974, 0.8026, 0.6727], ["O", "2b", "1/3", "2/3", 0.5488], ["S", "6c", 0.1227, 0.8773, 0.2768], ["S", "6c", 0.4683, 0.5317, 0.9512]], "relaxed_in": "r²SCAN", "starting_structure": "a guess, made by putting other elements into another crystal's structure, with its cell estimated from like compounds, by learned potentials and a fit to DFT's volumes"}, "values": {"refractive_index_at_long_wavelengths": 2.56, "electronic_permittivity": 6.56, "refractive_index_at_589_nm": 2.71, "refractive_index_at_589_nm_by_polarisation": {"across c": 2.64, "along c": 2.85}, "birefringence_at_long_wavelengths": 0.103, "birefringence_at_589_nm": 0.216, "abbe_number": null, "onset_of_direct_absorption_at_1_per_μm_eV": 2.64, "onset_above_band_gap_eV": 0.14, "onset_of_direct_absorption_at_10_per_μm_eV": 2.69, "direct_absorption_at_589_nm_per_μm": 0, "efficiency_of_an_ideal_solar_cell_0.5_μm_thick_by_direct_absorption_percent": 7.7}, "ground_state": {"method": "r²SCAN", "program": "dft", "energy_above_hull_meV_per_atom": 40, "magnetic_order": "ferrimagnetic"}, "notes_on_the_results": {"notes": ["Every transition is moved up by 1.82 eV, which makes the least direct gap 2.59 eV, as in HSE06. The band gap in HSE06 is 2.50 eV, and without a phonon or the flip of a spin nothing is absorbed between the two.", "The transition across r²SCAN's least direct gap, at a point near k = (0.37, 0.27, 0), is forbidden or nearly so: its Kane energy 2|p|²/m is under 0.01 eV. The first transition at that point whose mean Kane energy is 1 eV or more lies 1.96 eV higher. But absorption is strong just above that gap, so the transition across the least direct gap doesn't describe the edge.", "The polarisations' onsets lie close together: their spread, from where one reaches 1 per μm to where all do, is 0.08 eV.", "Up to 10 eV, the mean ε₂, smoothed by 0.1 eV, has peaks of 2.4 at 2.7 eV and 10 at 7.3 eV.", "The mean index rises by 0.2508 from 656 to 486 nm, for an Abbe number of 6.8, which doesn't count, since the crystal absorbs at or near those wavelengths.", "Sunlight (AM1.5G) offers 6.2 mA/cm² above the band gap of 2.50 eV, of which a film 500 nm thick on a mirror, with no reflection at its front, absorbs 3.8 by direct transitions. With only the radiative loss of a perfect absorber with that gap, a film's efficiency would be 7.7%. That is as uncertain as the absorption near the edge.", "The shift exceeds the gap that it corrects, so the strength of the absorption near the edge is uncertain. Where that absorption is strong, the index is uncertain too, even at long wavelengths. In a magnet one shift for all transitions is crude, and those within an ion's own shell, which colour many such crystals, are missing. Its magnetic order, with its orbitals, has less symmetry than the given structure, and so adds to any difference between polarisations. Domains, or warmth, would average that part out. If p, d or f levels of Cm form a band edge, spin–orbit coupling mixes them, which can brighten a weak or forbidden transition, though not one that parity forbids. r²SCAN misplaces the f levels of Cm, so the transitions from or to them are unreliable.", "The order of its spins splits polarisations that the given structure makes alike, so the spread of the onsets is unsure, and the birefringence may owe something to that order.", "The remaining notes are on the crystal's structure and ground state.", "In its magnetic order, a distortion strains the crystal by up to 0.7% and shifts atoms by up to 0.08 Å, which is averaged out in the structure that is given.", "Without a U, the gap in r²SCAN of a compound with moments on an open d shell can be several times too narrow."]}, "run_times": {"this_property": ["HSE06 single point with band energies (24 atoms, 18 k-points, bands at 9 k-points, spin-polarised): 25 min on 16 vCPUs (Intel Xeon).", "r²SCAN single point with independent-particle optics, 2 runs (24 atoms, 96 k-points, spin-polarised): 2.4 min (1 k-point for the optics, 140 empty bands) and 61 min (200 empty bands, k·p interpolation between the k-points) on 16 vCPUs.", "Together these used 24 vCPU-hours."]}}